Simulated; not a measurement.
{"formula": "BaSr3Pd", "space_group": "Pm-3m", "property": "Bader charges", "method": {"name": "r²SCAN, with Bader's analysis of the density", "program": "our DFT code", "known_error": "In our tests on over 100 crystals, our DFT code's and VASP's mean charges of an element differed by 0.01 e in the median, and by about 0.3 e at most, in perchlorates, where our DFT code's match a calculation with all the electrons."}, "notes": ["A Bader charge is not an oxidation state: in a salt it's usually smaller, and in an alloy it also counts how the atoms share the space.", "Our own script averages the atoms' charges, and gives any maximum of the density on a bond between two like atoms of a non-metal or metalloid to those atoms.", "Electrons between the atoms, as in an electride, count as an atom's unless the density has a maximum there."], "caution": "Some of these results are doubtful; see the notes after them.", "values": {"mean_charges_e": {"Ba": null, "Sr": null, "Pd": -2.56}, "mean_basin_volumes_Å3": {"Ba": 57.5, "Sr": 34.0, "Pd": 61.2}, "electrons_outside_the_atoms_per_formula_unit": null}, "structure": {"cell": {"a": 6.154}, "sites": [["Ba", "1a", 0, 0, 0], ["Sr", "3c", 0, 0.5, 0.5], ["Pd", "1b", 0.5, 0.5, 0.5]], "relaxed_in": "r²SCAN", "starting_structure": "a calculated one from the Open Quantum Materials Database"}, "ground_state": {"method": "r²SCAN", "program": "our DFT code", "energy_above_hull_meV_per_atom": 23, "magnetic_order": "ferromagnetic"}, "notes_on_the_results": {"notes": ["The density has maxima away from the nuclei, whose 0.48 electrons per formula unit belong to no atom.", "Some are so faint that a small change of the density could remove them. Ba has +0.32 e with them and about +0.16 without and Sr has +0.91 e with them and about +0.80 without, so these charges are not settled.", "The basins leave out 5% of the cell, where the density is under 0.001 electrons per bohr³ or belongs to no atom.", "The remaining notes are on the crystal's structure and ground state.", "Another structure of this formula, one from OQMD in space group I4mm, lies 20 meV per atom below the crystal.", "DFT often gives a metal weak moments that the real one lacks, so this one's may not be real."]}, "run_times": {"this_property": ["Our DFT code, r²SCAN single point with Bader charges (5 atoms, 500 k-points, spin-polarised): 71 s on 4 vCPUs (Intel Xeon)."]}}